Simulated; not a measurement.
{"formula": "Pd2Te", "space_group": "Pnma", "property": "plasma frequency and Fermi velocity", "method": {"name": "r²SCAN", "program": "The DFT code and BoltzTraP2 26.3.1", "known_error": "In our tests on 28 metals, its plasma frequencies missed the measured ones by 13% in the median and were mostly too high, most of all in the magnets Fe and FeSn, at 1.7 and 2.6 times the measured."}, "notes": ["BoltzTraP2 interpolated the bands from 1044 irreducible k-points. The sums over the Fermi surface are at 300 K, without spin–orbit coupling. The plasma frequency is Drude's, unscreened. All electrons are taken to have one mean free path λ, which isn't calculated. Correlations that make electrons heavier are left out."], "values": {"plasma_frequency_eV": 3.74, "rms_fermi_velocity_1e5_m_per_s": 4.62, "resistivity_times_mean_free_path_1e-16_ohm_m2": 17.7, "lowest_plasma_frequency_eV": 3.14, "highest_plasma_frequency_eV": 4.35, "resistivity_times_mean_free_path_along_best_axis_1e-16_ohm_m2": 14.2, "resistivity_times_mean_free_path_along_worst_axis_1e-16_ohm_m2": 24.9}, "structure": {"cell": {"a": 8.871, "b": 3.899, "c": 6.607}, "sites": [["Pd", "4c", 0.0752, 0.25, 0.1581], ["Pd", "4c", 0.3798, 0.25, 0.9908], ["Te", "4c", 0.1372, 0.25, 0.7632]], "relaxed_in": "r²SCAN", "starting_structure": "a calculated one from the Alexandria database"}, "ground_state": {"method": "r²SCAN", "program": "dft", "energy_above_hull_meV_per_atom": 30, "magnetic_order": "none"}, "notes_on_the_results": {"notes": ["The plasma frequency is 4.35 eV along b, 3.63 along c and 3.14 along a, with a root mean square of 3.74. On their own k-mesh, these sums have 0.48 states per eV and atom at the Fermi level.", "The resistivity times λ is 14.2 × 10⁻¹⁶ Ω m² along b, 17.0 along c and 24.9 along a, with a harmonic mean of 17.7."]}, "run_times": {"this_property": ["r²SCAN single point with band energies, 8 runs (12 atoms, 200 k-points): from 10 s (bands at 69 k-points) to 34 s (bands at 522 k-points) on 16 vCPUs (AMD EPYC), summing to 3.1 min.", "BoltzTraP2, band interpolation and Boltzmann transport, 4 runs (12 atoms, 8 bands): from 3 s (69 irreducible k-points) to 10 s (1,044 irreducible k-points) on 4 vCPUs (AMD EPYC), summing to 21 s.", "Together these used 52 vCPU-minutes."]}}